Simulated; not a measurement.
{"formula": "La3Mn2N6", "space_group": "I4/mmm", "property": "plasma frequency and Fermi velocity", "method": {"name": "r²SCAN", "program": "The DFT code and BoltzTraP2 26.3.1", "known_error": "In our tests on 28 metals, its plasma frequencies missed the measured ones by 13% in the median and were mostly too high, most of all in the magnets Fe and FeSn, at 1.7 and 2.6 times the measured."}, "notes": ["BoltzTraP2 interpolated the bands from 975 irreducible k-points. The sums over the Fermi surface are at 300 K, without spin–orbit coupling. The plasma frequency is Drude's, unscreened. All electrons are taken to have one mean free path λ, which isn't calculated. Correlations that make electrons heavier are left out.", "These are the figures of the magnetic order that is given, and can change much with that order.", "The remaining notes are on the crystal's structure and ground state.", "r²SCAN can give a metal moments that are too large, or that the real one lacks, and can choose the wrong order."], "values": {"plasma_frequency_eV": 2.64, "rms_fermi_velocity_1e5_m_per_s": 3.21, "resistivity_times_mean_free_path_1e-16_ohm_m2": 25.3, "lowest_plasma_frequency_eV": 0.27, "highest_plasma_frequency_eV": 3.23, "resistivity_times_mean_free_path_along_best_axis_1e-16_ohm_m2": 17.0, "resistivity_times_mean_free_path_along_worst_axis_1e-16_ohm_m2": null}, "structure": {"cell": {"a": 3.858, "c": 20.177}, "sites": [["La", "2a", 0, 0, 0], ["La", "4e", 0, 0, 0.1798], ["Mn", "4e", 0, 0, 0.3951], ["N", "4e", 0, 0, 0.3054], ["N", "8g", 0, 0.5, 0.0868]], "relaxed_in": "r²SCAN", "starting_structure": "a calculated one from the Alexandria database"}, "ground_state": {"method": "r²SCAN", "program": "dft", "energy_above_hull_meV_per_atom": 36, "magnetic_order": "antiferromagnetic"}, "notes_on_the_results": {"notes": ["The plasma frequency is 3.23 eV in the ab plane and 0.27 along c, with a root mean square of 2.64. On their own k-mesh, these sums have 0.35 states per eV and atom at the Fermi level.", "The resistivity times λ is 17.0 × 10⁻¹⁶ Ω m² in the ab plane and 1100 along c, with a harmonic mean of 25.3. A product of over 999 isn't given as a value, since it is only rough, and the k-mesh's noise can make it far too low."]}, "run_times": {"this_property": ["r²SCAN single point with band energies, 8 runs (11 atoms, 675 k-points, spin-polarised): from 24 s (bands at 65 k-points) to 47 s (bands at 487 k-points) on 16 vCPUs (AMD EPYC), summing to 5.1 min.", "BoltzTraP2, band interpolation and Boltzmann transport, 4 runs (11 atoms, 12 bands): from 5 s (65 irreducible k-points) to 9 s (975 irreducible k-points) on 4 vCPUs (AMD EPYC), summing to 24 s.", "Together these used 83 vCPU-minutes."]}}